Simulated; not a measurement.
{"formula": "Ti3Rh2Zn", "space_group": "P4/mmm", "property": "electric field gradients and quadrupole couplings", "method": {"name": "r²SCAN", "program": "dft", "known_error": "In our tests on 74 crystals, 83 quadrupole couplings of various elements lay typically 10% from the measured ones, and within 25% four times in five, though small ones can be far off."}, "notes": ["The gradients are for atoms at rest. Vzz is the tensor's principal value of largest size. A coupling is the size of eQVzz/h, for the isotope's tabulated quadrupole moment Q (Stone, IAEA, INDC(NDS)-0833, 2021). A site's number counts its element's sites in the structure's order."], "caution": "Some of these results are doubtful; see the notes after them.", "values": {"sites": {"Ti1": {"Vzz_1e21_V_per_m2": -0.1, "asymmetry": 0.0, "isotope": "49Ti", "quadrupole_coupling_size_MHz": 0.576, "highest_NQR_line_MHz": 0.123}, "Ti2": {"Vzz_1e21_V_per_m2": -0.46, "asymmetry": 0.0, "isotope": "49Ti", "quadrupole_coupling_size_MHz": 2.76, "highest_NQR_line_MHz": 0.591}, "Rh": {"Vzz_1e21_V_per_m2": -4.07, "asymmetry": 0.0}, "Zn": {"Vzz_1e21_V_per_m2": 0.84, "asymmetry": 0.0, "Vzz_axis": "along c (towards a neighbouring Rh)", "isotope": "67Zn", "quadrupole_coupling_size_MHz": 2.48, "highest_NQR_line_MHz": 0.745}}}, "structure": {"cell": {"a": 3.154, "c": 8.986}, "sites": [["Ti", "1a", 0, 0, 0], ["Ti", "2g", 0, 0, 0.3287], ["Rh", "2h", 0.5, 0.5, 0.1668], ["Zn", "1d", 0.5, 0.5, 0.5]], "relaxed_in": "r²SCAN", "starting_structure": "a calculated one from the Alexandria database"}, "ground_state": {"method": "r²SCAN", "program": "dft", "energy_above_hull_meV_per_atom": 71, "magnetic_order": "none"}, "notes_on_the_results": {"notes": ["At Ti1, Ti2 and Rh, a coarser mesh of k-points may change the gradient by up to a quarter, or by 0.04 × 10²¹ V/m² where it is small."]}, "run_times": {"this_property": ["r²SCAN single point with electric field gradients (6 atoms, 4,332 k-points): 14 s on 16 vCPUs (AMD EPYC).", "r²SCAN single point with electric field gradients (6 atoms, 1,960 k-points): 21 s on 4 vCPUs (AMD EPYC).", "Together these used 5.1 vCPU-minutes."]}}